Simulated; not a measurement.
{"formula": "NaLi2BP2O8", "space_group": "P-1", "property": "Seebeck coefficient against doping and temperature", "of": {"carriers": "electrons"}, "method": {"name": "Boltzmann equation at a constant relaxation time, on HSE06's bands with spin–orbit coupling, as our own script fitted them to its levels and r²SCAN's", "program": "The DFT code and BoltzTraP2 26.3.1", "known_error": "In our only tests with gaps over 1 eV in r²SCAN, on three oxides and TiCoSb, whose gaps reach 2.2 eV, it fell short of all 14 measured coefficients, typically by a third."}, "notes": ["BoltzTraP2 interpolated the bands from 166 k-points that symmetry leaves distinct, and misses further points near the edges by about 1 meV.", "Each mass is that of one parabolic band with as many electrons and the same conductivity or Seebeck coefficient.", "The values without an axis are for grains of all orientations side by side. In so low a symmetry the axes are the conductivity's principal ones, which are found anew at each doping and temperature.", "While one sign of carrier conducts, the coefficient depends on how the relaxation time changes with energy, and not on its length. The second set of values has scattering in proportion to the density of states, which in doped crystals missed measurements by more, nearly always falling short, and sometimes had the wrong sign.", "The highest power factor is sought among the dopings of 10¹⁷ to 10²¹ per cm³ that give the coefficient the carriers' own sign, and leave the Fermi level within 0.5 eV of the gap.", "Doping only moves the Fermi level in the static crystal's bands, which is crude at 10²¹ per cm³. Phonon drag and polarons are left out, and whether the crystal can be so doped or so heated isn't calculated.", "The remaining notes are on the crystal's structure and ground state.", "The gap in r²SCAN is typically 20 to 30% too narrow, by our tests."], "caution": "Some of these results are doubtful; see the notes after them.", "values": {"net_doping_per_cm3": [1e+18, 1e+19, 1e+20, 1e+21], "seebeck_coefficient_microvolt_per_K": {"300 K": [-422, -230, -77, null], "600 K": [-512, -316, -137, null], "900 K": [-565, -368, -181, null]}, "seebeck_coefficient_with_scattering_by_density_of_states_microvolt_per_K": {"300 K": [-372, -186, -52, null], "600 K": [-464, -269, -100, null], "900 K": [-516, -320, -138, null]}, "seebeck_coefficient_by_axis_microvolt_per_K": {"best conducting": {"300 K": [-422, -230, -77, null], "600 K": [-512, -316, -137, null], "900 K": [-565, -368, -181, null]}, "second": {"300 K": [-422, -230, -78, null], "600 K": [-512, -316, -138, null], "900 K": [-565, -368, -182, null]}, "third": {"300 K": [-422, -230, -77, null], "600 K": [-511, -315, -136, null], "900 K": [-564, -367, -180, null]}}, "conductivity_over_relaxation_time_1e18_per_ohm_m_s": {"300 K": [0.049, 0.48, 4.7, null], "600 K": [0.048, 0.48, 4.7, null], "900 K": [0.047, 0.47, 4.6, null]}, "conductivity_over_relaxation_time_by_axis_1e18_per_ohm_m_s": {"best conducting": {"300 K": [0.05, 0.5, 4.9, null], "600 K": [0.049, 0.49, 4.8, null], "900 K": [0.048, 0.48, 4.7, null]}, "second": {"300 K": [0.049, 0.49, 4.8, null], "600 K": [0.048, 0.48, 4.7, null], "900 K": [0.047, 0.47, 4.6, null]}, "third": {"300 K": [0.046, 0.46, 4.5, null], "600 K": [0.045, 0.45, 4.4, null], "900 K": [0.044, 0.44, 4.3, null]}}, "fermi_level_above_the_conduction_band_bottom_eV": {"300 K": [-0.06, 0.01, 0.13, null], "600 K": [-0.18, -0.05, 0.11, null], "900 K": [-0.31, -0.13, 0.09, null]}, "conductivity_mass_in_electron_masses": {"300 K": [0.58, 0.58, 0.6, null], "600 K": [0.59, 0.59, 0.6, null], "900 K": [0.6, 0.61, 0.62, null]}, "seebeck_mass_in_electron_masses": {"300 K": [0.57, 0.57, 0.58, null], "600 K": [0.58, 0.58, 0.58, null], "900 K": [0.58, 0.58, 0.58, null]}, "highest_power_factor_over_relaxation_time_1e10_W_per_m_K2_s": {"300 K": 3.2, "600 K": 8.8, "900 K": 16}, "doping_at_that_power_factor_per_cm3": {"300 K": 4e+19, "600 K": 1e+20, "900 K": 2e+20}, "seebeck_coefficient_at_that_power_factor_microvolt_per_K": {"300 K": -129, "600 K": -135, "900 K": -135}, "gap_of_these_bands_eV": 7.93}, "structure": {"cell": {"a": 5.422, "b": 7.381, "c": 7.983, "alpha": 76.73, "beta": 70.82, "gamma": 87.43}, "sites": [["Na", "2i", 0.2458, 0.1185, 0.2435], ["Li", "2i", 0.1905, 0.4984, 0.3575], ["Li", "2i", 0.3563, 0.4683, 0.9038], ["B", "2i", 0.2489, 0.0469, 0.7339], ["P", "2i", 0.1224, 0.7731, 0.0465], ["P", "2i", 0.3543, 0.7502, 0.5542], ["O", "2i", 0.0034, 0.8622, 0.2163], ["O", "2i", 0.0867, 0.2865, 0.0161], ["O", "2i", 0.1437, 0.6243, 0.555], ["O", "2i", 0.2243, 0.9348, 0.6074], ["O", "2i", 0.3001, 0.6213, 0.0961], ["O", "2i", 0.3032, 0.9322, 0.8935], ["O", "2i", 0.4672, 0.1827, 0.649], ["O", "2i", 0.487, 0.3347, 0.3243]], "relaxed_in": "r²SCAN", "starting_structure": "a measured one from the Crystallography Open Database"}, "ground_state": {"method": "r²SCAN", "program": "dft", "energy_above_hull_meV_per_atom": 0, "magnetic_order": "none"}, "notes_on_the_results": {"notes": ["The bands are r²SCAN's, corrected by a fit to HSE06's own levels at 37 k-points. Near the edges the fit misses a point that is left out of it by about 2 meV, on average.", "The bands have a gap of 7.93 eV, against a gap of 6.77 eV in r²SCAN with spin–orbit coupling.", "Within 0.3 eV of their bottom, the conduction bands have minima at Γ (one valley).", "A null Seebeck coefficient at one doping is where the Fermi level would lie over 0.5 eV beyond the gap, which wasn't calculated."]}, "run_times": {"this_property": ["r²SCAN+SOC single point with band energies, 5 runs (28 atoms, 45 k-points): from 20 s (bands at 7 k-points) to 71 s (bands at 104 k-points) on 16 vCPUs (AMD EPYC), summing to 3.5 min.", "Gaussian-process model of a hybrid's correction to the bands, 3 runs: 1 to 2 s each on 4 vCPUs (Intel Xeon), summing to 4 s.", "HSE06+SOC single point with band energies, 2 runs (28 atoms, 12 k-points, light settings): 1.8 min (bands at 12 k-points) and 2.1 min (bands at 18 k-points) on 16 vCPUs (AMD EPYC).", "BoltzTraP2, band interpolation and Boltzmann transport (28 atoms, 13 bands, 166 irreducible k-points): 6 s on 4 vCPUs (Intel Xeon).", "BoltzTraP2, band interpolation and search for valleys (28 atoms, 13 bands, 166 irreducible k-points): 3 s on 4 vCPUs (Intel Xeon).", "Together these used 2.0 vCPU-hours."]}}